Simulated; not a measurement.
{"formula": "BaSc2Bi2O", "space_group": "P4/mmm", "property": "optical response and colour of a metal", "method": {"name": "r²SCAN+rVV10", "program": "dft", "known_error": "In our tests on 21 metals, its reflectance near 633 nm missed the measured one by 4 percentage points in the median, but by 19 to 28 in copper, TiN and AuAl₂, and in an earlier test by 38 in VN."}, "notes": ["The spectrum is that of independent particles, without local fields or spin–orbit coupling. The free electrons' damping isn't calculated, but taken as 0.1 eV. The transitions between bands are smeared by 0.1 eV, and their lifetimes, which would smooth peaks and dips, are left out.", "A reflectance is a flat surface's at normal incidence, and the colour is that of its mirror reflection in daylight. They and ε are means over polarisations. The film is free-standing and has that mean ε, and the sunlight is AM1.5G. The sphere is far smaller than the wavelength, and a value for a range is a mean over photon energy. The dip is the lowest clear local minimum from 390 to 750 nm, and its place is only rough.", "The lowest plasmon is taken as the first energy at which ε₁ rises through zero with an ε₂ under 2, or under 5 if that zero is sharp. The strongest peak of energy loss can lie far higher. Over 8 eV ε₁ often grazes zero, so the plasmon can be many eV wide, and another zero could have counted. Its energy hasn't been tested against measurement."], "structure": {"cell": {"a": 4.385, "c": 8.049}, "sites": [["Ba", "1a", 0, 0, 0], ["Sc", "2e", 0, 0.5, 0.5], ["Bi", "2h", 0.5, 0.5, 0.2387], ["O", "1b", 0, 0, 0.5]], "relaxed_in": "r²SCAN+rVV10", "starting_structure": "a calculated one, made by putting other elements into a structure from the Materials Project or the Crystallography Open Database and relaxing it with the learned potential PET-OMat"}, "values": {"unscreened_plasma_energy_of_free_electrons_eV": 1.78, "least_unscreened_plasma_energy_over_polarisations_eV": 1.4, "polarisation_of_plasmon_and_onset": "along c", "lowest_plasmon_eV": 11.36, "interband_onset_eV": null, "reflectance_percent": {"450 nm": 39, "550 nm": 37, "633 nm": 36, "650 nm": 35}, "permittivity_at_633_nm": {"ε1": 11, "ε2": 8.6}, "dip_in_reflectance": {"wavelength_nm": 700, "reflectance_percent": 33}, "interband_ε2": {"0.5 eV": 8.9, "0.75 eV": 11, "1 eV": 9.6, "1.25 eV": 9.4, "1.5 eV": 8.0, "2 eV": 9.1, "3 eV": 12, "5 eV": 9.1}, "colour_CIELAB": {"L*": 67, "a*": 0, "b*": -2, "C*": 2}, "sunlight_absorbed_by_an_opaque_piece_percent": 63, "daylight_through_a_10_nm_film_percent": 38, "width_of_hyperbolic_range_eV": 0.0, "absorption_of_a_small_sphere_in_water_um2_per_um3": {"400 to 700 nm": 11, "700 to 1350 nm": 5.6}, "mean_interband_ε2_from_800_to_2500_nm": 9.7}, "ground_state": {"method": "r²SCAN+rVV10", "program": "dft", "energy_above_hull_meV_per_atom": 24, "magnetic_order": "none"}, "notes_on_the_results": {"notes": ["The free electrons' plasma energy is 1.78 eV (1.4 across c and 2.4 along c). The plasmon is given for light polarised along c, where the crystal conducts best. That polarisation's ε₁ first rises through zero at 0.65 eV, but with an ε₂ of 18 that is too damped to count as a plasmon. The lowest zero that is sharp, or has little loss, is the plasmon at 11.36 eV.", "Up to 8 eV, the mean ε₂ of the transitions between bands has a local peak of 13 at 3.1 eV. For light polarised along c, the ε₂ of the transitions between bands is already over 1 at 0.3 eV, the lowest energy that is looked at, so no onset is given. A clear window, in which it stays under 1 just above the plasmon, is looked for only where the plasmon lies under 5 eV.", "At 633 nm, depending on the polarisation, it reflects 37% across c and 32% along c, a contrast of 5 points.", "The absorption of a small sphere of it in water has no strong, clear peak between 0.5 and 5 eV, but rises to 55 μm² per μm³ by 5 eV. The sphere's plasmon needs ε₁ near −3.5 and a small ε₂.", "From 4.40 eV to 4.83 eV, ε₁ is negative for one polarisation and positive for another, and that is the widest of several such stretches. But to count as hyperbolic it has to be larger in size than ε₂ in both, and no such range is 0.05 eV wide. Within that stretch it comes nearest at 4.49 eV, where ε is 1.3 + 9.9i across c and −1.8 + 13i along c."]}, "run_times": {"this_property": ["r²SCAN+rVV10 single point with independent-particle optics (6 atoms, 384 k-points, 192-point k-mesh for the optics, 94 bands, k·p interpolation between the k-points): 41 s on 4 vCPUs (AMD EPYC)."]}}